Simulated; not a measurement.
{"formula": "BaCa6O(PO4)4", "space_group": "R-3m", "property": "band gap under pressure", "method": {"name": "r²SCAN, from cells of slightly less and more volume with the shape and atoms relaxed, at 0 K", "program": "dft", "known_error": "In our tests of r²SCAN on nine mostly stiff crystals without moments, the gap's dE/d ln V was on average 1.0 eV from the measured one and its dE/dP 7 meV per GPa, though a soft crystal's error per GPa can be many times that."}, "notes": ["The remaining notes are on the crystal's structure and ground state.", "A measured crystal that otherwise matches it is reported with a distortion to a lower symmetry, which the calculated one lacks.", "The gap in r²SCAN is typically 20 to 30% too narrow, by our tests."], "structure": {"cell": {"a": 7.095, "c": 25.053}, "sites": [["Ba", "3a", 0, 0, 0], ["Ca", "18h", 0.1553, 0.8447, 0.4361], ["P", "6c", 0, 0, 0.1334], ["P", "6c", 0, 0, 0.317], ["O", "3b", 0, 0, 0.5], ["O", "6c", 0, 0, 0.1951], ["O", "6c", 0, 0, 0.3792], ["O", "18h", 0.1173, 0.8827, 0.7048], ["O", "18h", 0.1187, 0.8813, 0.1146]], "relaxed_in": "r²SCAN", "starting_structure": "a calculated one from the Open Quantum Materials Database"}, "values": {"gap_slope_with_pressure_meV_per_GPa": 43.8, "gap_slope_with_log_volume_eV": -4.34, "least_direct_gap_slope_with_log_volume_eV": -4.31, "hydrostatic_bulk_modulus_GPa": 99.1}, "ground_state": {"method": "r²SCAN", "program": "dft", "energy_above_hull_meV_per_atom": 0, "band_gap_eV": 5.0, "magnetic_order": "none"}, "notes_on_the_results": {"notes": ["With 2% less and more volume (steps of 0.02 in ln V), and the shape and atoms relaxed, the pressure changes by +2.07 and −1.89 GPa, which is a bulk modulus of 99.1 GPa. Each 1% of volume changes a by 0.31% and c by 0.39%.", "The r²SCAN gap changes by +86 meV when squeezed and by −88 meV when stretched, so dE/d ln V is −4.34 eV and dE/dP is 43.8 meV per GPa.", "The least direct gap changes by +85 meV when squeezed and by −87 meV when stretched, so its dE/d ln V is −4.31 eV and its dE/dP is 43.5 meV per GPa."]}, "run_times": {"this_property": ["r²SCAN relaxation in a fixed cell, 5 runs (28 atoms, 128 k-points): from 9 s (1 step) to 22 s (5 steps) on 16 vCPUs (AMD EPYC), summing to 80 s.", "r²SCAN single point with band energies, 3 runs (28 atoms, bands at 13 k-points): from 20 s (25 k-points) to 21 s (36 k-points) on 4 vCPUs (AMD EPYC), summing to 61 s.", "Together these used 25 vCPU-minutes."]}}